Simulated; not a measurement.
{"formula": "CoFe3Sb2(PO4)6", "space_group": "R3", "property": "relaxed structure and formation energy", "method": {"name": "r²SCAN+U (U = 2.3 eV on Co and 2.5 eV on Fe)", "program": "dft", "known_error": "On oxides and halides with a U in our tests, it missed measured formation enthalpies by 0.03 eV per atom and volumes by 1% on average. Its competing phases and elements may have used any of our builds. Put on one zero, their energies agreed within 0.13 meV per atom in nine of ten, but about one magnetic run in fifty ended in another state."}, "notes": ["The values with spin–orbit coupling rest on a further run, with no atom moved and the spins started along c. All the others leave it out.", "The hull is built from a list of measured and predicted phases of these elements, in the same method. Most of those were relaxed by a learned potential and then loosely by DFT, which in a few left the potential's cell as it was.", "The energies of the metals with a U, and of O₂, F₂ and Cl₂, each have a shift that is fitted to measured formation enthalpies.", "A label such as Fe1 counts that element's sites, in the structure's order.", "The formation energy is relative to Co's fitted energy, Fe's fitted energy, rhombohedral Sb, black P (measured enthalpies usually start from red P or else from white P, which lies higher) and O₂'s fitted energy.", "In our tests on oxides, the gap in r²SCAN with a U missed measured ones by 0.5 eV on average, and was about as often too wide as too narrow.", "r²SCAN+U can choose the wrong magnetic order, or give one to a crystal that really has none."], "caution": "Some of these results are doubtful; see the notes after them.", "structure": {"cell": {"a": 8.559, "c": 22.324}, "sites": [["Co", "3a", 0, 0, 0.0129], ["Fe", "3a", 0, 0, 0.207], ["Fe", "3a", 0, 0, 0.5097], ["Fe", "3a", 0, 0, 0.7075], ["Sb", "3a", 0, 0, 0.3716], ["Sb", "3a", 0, 0, 0.8775], ["P", "9b", 0.0016, 0.2906, 0.1025], ["P", "9b", -0.0008, 0.7081, 0.6033], ["O", "9b", 0.0422, 0.2174, 0.0453], ["O", "9b", 0.0221, 0.8137, 0.5457], ["O", "9b", -0.0047, 0.816, 0.2652], ["O", "9b", 0.0377, 0.1989, 0.7649], ["O", "9b", 0.149, 0.6894, 0.3261], ["O", "9b", 0.1338, 0.4747, 0.8261], ["O", "9b", 0.1653, 0.4937, 0.1038], ["O", "9b", 0.1864, 0.7091, 0.6074]], "relaxed_in": "r²SCAN+U (U = 2.3 eV on Co and 2.5 eV on Fe)", "before_relaxation": {"source": "a calculated one from the Materials Project", "space_group": "R3", "cell": {"a": 8.635, "c": 21.785}, "sites": [["Co", "3a", 0, 0, 0], ["Fe", "3a", 0, 0, 0.2052], ["Fe", "3a", 0, 0, 0.5031], ["Fe", "3a", 0, 0, 0.7065], ["Sb", "3a", 0, 0, 0.355], ["Sb", "3a", 0, 0, 0.8556], ["P", "9b", 0.0001, 0.2855, 0.1026], ["P", "9b", 0.0016, 0.7095, 0.6052], ["O", "9b", 0.0116, 0.1976, 0.0432], ["O", "9b", 0.0122, 0.8081, 0.5457], ["O", "9b", 0.0185, 0.8338, 0.2725], ["O", "9b", 0.0242, 0.1885, 0.7717], ["O", "9b", 0.1406, 0.673, 0.3301], ["O", "9b", 0.1418, 0.469, 0.8291], ["O", "9b", 0.1699, 0.4795, 0.1015], ["O", "9b", 0.1739, 0.6887, 0.604]]}}, "values": {"formation_energy_eV_per_atom": -2.086, "energy_above_hull_meV_per_atom": 73, "band_gap_eV": 1.53, "gap_is_direct": true, "least_direct_gap_eV": 1.53, "density_g_per_cm3": 3.66, "volume_Å3_per_atom": 13.11, "magnetic_order": "ferrimagnetic", "kind_of_order_is_decided_in_this_method": false, "net_moment_μB_per_formula_unit": 1.0, "formation_energy_with_spin_orbit_eV_per_atom": -2.083, "band_gap_with_spin_orbit_eV": 1.47, "dimensions_of_bonding": 3, "is_polar": true, "nearest_neighbours_Å": {"P–O": 1.51, "Co–O": 1.86, "Fe–O": 1.88, "Sb–O": 2.04}, "neighbours": {"Co": "6 O (3 at 1.86 and 3 at 2.18 Å) [CoO₆ octahedron, uneven bonds, angles 72 to 106°]", "Fe1 and Fe3": "6 O at 1.98 to 2.03 Å [FeO₆ octahedron, angles 83 to 94°]", "Fe2": "6 O (3 at 1.88 and 3 at 2.18 Å) [FeO₆ octahedron, uneven bonds, angles 71 to 103°]", "Sb1": "6 O (3 at 2.07 and 3 at 2.84 Å) [distorted SbO₃ trigonal pyramid; 3 more O at 3.38 Å]", "Sb2": "3 O at 2.04 Å [distorted SbO₃ trigonal pyramid]", "P1 and P2": "4 O at 1.51 to 1.60 Å", "O1": "1 P at 1.54 Å and 1 Co at 1.86 Å (P–O–Co 140°)", "O2, O4, O5 and O6": "1 P at 1.51 to 1.53 Å and 1 Fe at 1.88 to 2.02 Å (P–O–Fe 144 to 154°)", "O3": "1 P at 1.52 Å, 1 Fe at 2.03 Å (P–O–Fe 142°) and 1 Sb at 2.84 Å", "O7": "1 P at 1.60 Å, 1 Sb at 2.07 Å and 1 Fe at 2.18 Å", "O8": "1 P at 1.60 Å, 1 Sb at 2.04 Å and 1 Co at 2.18 Å"}, "shortest_distances_of_other_pairs_Å": {"Co–Sb": 3.02, "Fe–Sb": 3.08}, "lowest_mixture_of_other_formulas": [{"formula": "Co3Fe4(PO4)6", "space_group": "P-1", "share_of_atoms": 0.343, "formation_energy_eV_per_atom": -2.156, "structure_is_from": "the Materials Project"}, {"formula": "FeSb3(PO4)6", "space_group": "R3", "share_of_atoms": 0.252, "formation_energy_eV_per_atom": -2.158, "structure_is_from": "Alexandria"}, {"formula": "Fe7(PO4)6", "space_group": "P-1", "share_of_atoms": 0.206, "formation_energy_eV_per_atom": -2.199, "structure_is_from": "the Materials Project"}, {"formula": "SbPO4", "space_group": "P2_1/m", "share_of_atoms": 0.2, "formation_energy_eV_per_atom": -2.124, "structure_is_from": "the Materials Project"}], "energy_above_that_mixture_meV_per_atom": 73}, "notes_on_the_results": {"notes": ["DFT reaches this structure both by itself and after a learned potential has taken the relaxation's first steps. No distortion of lower symmetry was looked for, except any that an order of spins or orbitals brings, so the crystal may be unstable against one.", "The crystal's relaxation moved far from the starting structure.", "Through its 6 O, Co shares a face with 1 Sb, and corners with 6 P. Through their 6 O, Fe1 and Fe2 each share a face with 1 Sb, and corners with 6 P. Through its 6 O, Fe3 shares corners with 6 P. Through its 6 O, Sb1 shares faces with 2 Fe, and corners with 6 P. Through its 3 O, Sb2 shares a face with 1 Co, and corners with 3 P. Through its 4 O, P1 shares corners with 1 Co, 3 Fe and 1 Sb. Through its 4 O, P2 shares corners with 1 Co, 3 Fe and 2 Sb.", "No other structure of this formula was found to lie lower.", "Occupations of the d shells' natural orbitals, out of 1 for each spin, with U = 2.3 eV on Co and 2.5 eV on Fe: Co, majority 1.00 × 3, 0.99 × 2 and minority 0.99, 0.28 × 2, 0.16 × 2; Fe1, majority 0.99 × 5 and minority 0.20 × 2, 0.09 × 2, 0.08; Fe2, majority 1.00, 0.99 × 4 and minority 0.21 × 2, 0.12 × 2, 0.08; Fe3, majority 0.99 × 5 and minority 0.21 × 2, 0.09 × 2, 0.08.", "The electrons with a U may settle in several states, and this is the lowest that a search found in this cell.", "The band gap is direct, at Γ. Both edges of the gap belong to the majority spin. The conduction bands are as low at the zone-boundary point k = (0, 0.5, 1), to within 0.01 eV. Here k is in the reciprocal axes of the conventional cell."]}, "run_times": {"relaxation_and_ground_state": ["The learned potential PET-OMat, first guess at the structure, which DFT may not use (36 atoms): 11 s on 4 vCPUs (AMD EPYC).", "r²SCAN+U single point, 32 runs (spin-polarised): from 14 s (36 atoms, 3×3×3 k-mesh) to 43 s (72 atoms, 16 k-points, light settings) on 16 vCPUs (AMD EPYC), summing to 13 min.", "r²SCAN+U single point, 10 runs (36 atoms, 16 k-points, spin-polarised, light settings): 22 to 63 s each on 4 vCPUs, summing to 5.5 min.", "r²SCAN+U search for the lowest filling of the orbitals, 3 runs (36 atoms, 9 k-points, spin-polarised, light settings): 35 s to 7.2 min each on 4 vCPUs (AMD EPYC), summing to 12 min.", "r²SCAN+U relaxation, 3 runs (36 atoms, spin-polarised): from 19 s (16 k-points, 8 steps) to 59 s (3×3×3 k-mesh, 12 steps) on 16 vCPUs (AMD EPYC), summing to 2.2 min.", "r²SCAN+U single point (36 atoms, 16 k-points, light settings): 79 s on 4 vCPUs (Intel Xeon).", "r²SCAN+U single point with band energies, 3 runs (36 atoms, spin-polarised): from 28 s (16 k-points, bands at 17 k-points) to 73 s (98 k-points, bands at 45 k-points) on 16 vCPUs (AMD EPYC), summing to 2.6 min.", "r²SCAN+U+SOC single point with band energies (36 atoms, 16 k-points, bands at 17 k-points): 38 s on 16 vCPUs (AMD EPYC).", "Together these used 6.2 vCPU-hours."]}}